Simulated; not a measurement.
{"formula": "Cu2Si2As3P", "space_group": "C2", "property": "lattice thermal conductivity", "of": {"temperature_K": 600}, "method": {"name": "the phonons' Boltzmann equation with three-phonon, four-phonon and isotope scattering but none by electrons, and wave-like tunnelling between branches, on forces from r²SCAN", "program": "The DFT code, phono3py 4.13 and FourPhonon 1.3, with our own scripts for the force constants", "known_error": "In our test on six metals, against the lattice's part in published calculations that have the electrons' scattering, three came within 15% and three were about 2 to 4 times too high, and four carbides and nitrides that we checked for their high values were 4 to 9 times too high."}, "notes": ["As and P are ordered here on sites with like surroundings, over which a real sample may mix them at random. The conductivity is the ordered model's. Scattering by disorder is left out, so the disordered alloy's may be several times lower, above all where it mixes unlike masses.", "The conductivity is a mean over directions, for the perfect lattice as it is at 0 K, whether or not that survives to this temperature.", "The force constants were fitted to the forces in 178 randomly displaced supercells, without the long-range forces of Born charges, which need a gap.", "In r²SCAN the crystal has no gap, or one of under 0.1 eV. Heat that electrons carry, which is most of a good metal's, is left out, and so is their scattering of phonons. In our test, InAs, InSb and black phosphorus, whose calculated gaps are under 0.1 eV, came within 13% of their measured conductivities. Cu, TiC and θ-TaN came within 15% of the lattice's part in published calculations that have that scattering, but W was 4 times as high. Al was about 2 to 3.5 times as high as published even without it.", "The strongest bonds set the cubic forces' share, which says little of a loosely held atom.", "The carriers' medians are weighted by the heat that each mode carries, and that of the free path needn't be the product of the other two. These medians follow whichever modes still carry the heat, so more scattering can raise them.", "Branches are counted from the lowest at each wavevector.", "The phonons' mesh has 1,430 wavevectors, and a listed mode's share of the heat is that of all its equivalent wavevectors together. The modes nearest Γ also stand for the longer waves that the mesh misses, so their shares, and those of the lowest frequencies, depend on the mesh. The four-phonon rates are sampled at random, so the lifetime and share of a mode that is scattered mostly that way can be far off.", "Tunnelling between branches is in the conductivity, and is left out of the shares of the heat and of the medians. Tunnelling isn't calculated again for any figure in grains, with one isotope or without four-phonon scattering.", "The grains' walls are taken to scatter every phonon.", "The heat capacity and the diffusivity too are the vibrations' alone.", "The supercells' electrons are smeared by 0.2 eV, which weakens any anomaly that comes from the Fermi surface.", "Wavevectors q are in the reciprocal axes of the conventional cell."], "caution": "Some of these results are doubtful; see the notes after them.", "structure": {"cell": {"a": 11.76, "b": 5.562, "c": 5.335, "beta": 115.98}, "sites": [["Cu", "4c", 0.1162, 0, 0.8552], ["Si", "4c", 0.1246, 0.518, 0.3801], ["As", "2a", 0, 0.2645, 0], ["As", "4c", 0.2493, 0.2654, 0.7605], ["P", "2b", 0, 0.756, 0.5]], "relaxed_in": "r²SCAN", "starting_structure": "a calculated one from the Open Quantum Materials Database"}, "values": {"conductivity_W_per_m_K": 4.5, "conductivity_by_axis_W_per_m_K": {"a": 4.8, "b": 4.8, "c": 3.7}, "principal_conductivities_W_per_m_K": [3.7, 4.8, 5.0], "isotopically_pure_conductivity_W_per_m_K": 4.5, "conductivity_in_100_nm_grains_W_per_m_K": 2.9, "lattice_thermal_diffusivity_mm2_per_s": 2.2, "isochoric_heat_capacity_MJ_per_m3_K": 2.05, "heat_carriers": {"median_free_path_nm": 44, "median_speed_km_per_s": 2.5, "median_lifetime_ps": 15, "percent_of_heat_capacity_that_carries_half_the_heat": 0.86}, "frequency_below_which_heat_is_carried_cm-1": {"50%": 48, "90%": 107}, "percent_of_heat_by_frequency_cm-1": {"0 to 20": 12, "20 to 40": 24, "40 to 60": 29, "60 to 80": 16, "80 to 100": 7, "100 to 120": 5, "120 to 140": 2, "140 to 160": 2, "over 160": 3}, "percent_of_heat_by_branch": {"1": 24, "2": 34, "3": 24, "4": 3, "5": 3, "6": 2, "7 to 24": 10}, "modes_that_carry_the_most_heat": [{"branch": 3, "at": "q = (1/5, 0, 0)", "equivalent_wavevectors": 2, "frequency_cm-1": 32, "speed_km_per_s": 4.9, "lifetime_ps": 62, "percent_of_heat": 2.4}, {"branch": 2, "at": "q = (0, 0, 1/13)", "equivalent_wavevectors": 2, "frequency_cm-1": 17, "speed_km_per_s": 3.1, "lifetime_ps": 180, "percent_of_heat": 2.4}, {"branch": 3, "at": "q = (0, 1/11, 1/13)", "equivalent_wavevectors": 4, "frequency_cm-1": 41, "speed_km_per_s": 5.2, "lifetime_ps": 33, "percent_of_heat": 2.4}, {"branch": 3, "at": "q = (1/5, 1/11, 0)", "equivalent_wavevectors": 4, "frequency_cm-1": 45, "speed_km_per_s": 5.2, "lifetime_ps": 30, "percent_of_heat": 2.1}, {"branch": 3, "at": "q = (0, 1/11, 0)", "equivalent_wavevectors": 2, "frequency_cm-1": 27, "speed_km_per_s": 5.0, "lifetime_ps": 54, "percent_of_heat": 2.0}, {"branch": 3, "at": "q = (1/5, 1/11, −1/13)", "equivalent_wavevectors": 4, "frequency_cm-1": 45, "speed_km_per_s": 5.2, "lifetime_ps": 24, "percent_of_heat": 1.7}, {"branch": 2, "at": "q = (0, 1/11, 0)", "equivalent_wavevectors": 2, "frequency_cm-1": 17, "speed_km_per_s": 2.9, "lifetime_ps": 120, "percent_of_heat": 1.6}, {"branch": 1, "at": "q = (0, 1/11, 0)", "equivalent_wavevectors": 2, "frequency_cm-1": 16, "speed_km_per_s": 3.0, "lifetime_ps": 98, "percent_of_heat": 1.4}], "heat_capacity_weighted_anharmonic_linewidth_percent_of_frequency": 2.6, "that_linewidth_without_four_phonon_scattering_percent": 1.4, "cubic_forces_at_classical_thermal_displacements_percent_of_harmonic": 29, "four_phonon_percent_of_heat_carrying_phonons_scattering": 18, "tunnelling_percent_of_conductivity": 3}, "ground_state": {"method": "r²SCAN", "program": "dft", "energy_above_hull_meV_per_atom": 51, "magnetic_order": "none"}, "notes_on_the_results": {"notes": ["Its phonons live so long that scattering by electrons, which is left out, may well dominate. So the conductivity may be several times too high, and fall too fast with temperature.", "The direction of the lowest principal value lies 3° from c.", "The conductivity would be 23% higher without four-phonon scattering, and 1% lower in the relaxation-time approximation.", "Our own correction for the longest sound waves, which phono3py's mesh samples poorly, gives 12% of the conductivity.", "A separate calculation of its harmonic spectrum, by frozen waves, found no imaginary mode at its own wavevectors."]}, "run_times": {"this_property": ["Drawing of randomly displaced supercells: 2 s on 4 vCPUs (AMD EPYC).", "r²SCAN single point, 182 runs: from 11 s (24 atoms, 32 k-points) to 2.4 min (40 atoms, 4×4×4 k-mesh) on 16 vCPUs, summing to 2.4 h.", "phono3py and FourPhonon, phonon Boltzmann transport with three-phonon scattering and randomly sampled four-phonon processes, after a fit of force constants to given forces (8 atoms, 1,430 three-phonon q-points): 6.5 min on 16 vCPUs (AMD EPYC).", "Together these used 40 vCPU-hours."]}}